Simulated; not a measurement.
{"formula": "Nb2Mn3Ir", "space_group": "C2", "property": "plasma frequency and Fermi velocity", "method": {"name": "r²SCAN", "program": "The DFT code and BoltzTraP2 26.3.1", "known_error": "In our tests on 28 metals, its plasma frequencies missed the measured ones by 13% in the median and were mostly too high, most of all in the magnets Fe and FeSn, at 1.7 and 2.6 times the measured."}, "notes": ["BoltzTraP2 interpolated the bands from 1540 irreducible k-points. The sums over the Fermi surface are at 300 K, without spin–orbit coupling. The plasma frequency is Drude's, unscreened. All electrons are taken to have one mean free path λ, which isn't calculated. Correlations that make electrons heavier are left out.", "These are the figures of the magnetic order that is given, and can change much with that order.", "The remaining notes are on the crystal's structure and ground state.", "A non-collinear magnetic order, of which none was calculated, may be lower.", "r²SCAN can give a metal moments that are too large, or that the real one lacks, and can choose the wrong order.", "r²SCAN's large moments on Mn made several metals' volumes over 5% too large in our tests."], "values": {"plasma_frequency_eV": 1.89, "rms_fermi_velocity_1e5_m_per_s": 1.49, "resistivity_times_mean_free_path_1e-16_ohm_m2": 22.3, "lowest_plasma_frequency_eV": 1.72, "highest_plasma_frequency_eV": 2.05, "resistivity_times_mean_free_path_along_best_axis_1e-16_ohm_m2": 19.3, "resistivity_times_mean_free_path_along_worst_axis_1e-16_ohm_m2": 26.2}, "structure": {"cell": {"a": 8.683, "b": 4.967, "c": 5.067, "beta": 124.52}, "sites": [["Nb", "4c", 0.1226, 0, 0.3719], ["Mn", "2a", 0, 0.507, 0], ["Mn", "4c", 0.2438, 0.2713, 0.0005], ["Ir", "2b", 0, 0.5237, 0.5]], "relaxed_in": "r²SCAN", "starting_structure": "a calculated one from the Alexandria database"}, "ground_state": {"method": "r²SCAN", "program": "dft", "energy_above_hull_meV_per_atom": 29, "magnetic_order": "antiferromagnetic"}, "notes_on_the_results": {"notes": ["The plasma frequency is 2.05 eV along b, 1.89 at 4° from c and 1.72 at 4° from the normal to the bc plane, with a root mean square of 1.89. On their own k-mesh, these sums have 0.92 states per eV and atom at the Fermi level.", "The resistivity times λ is 19.3 × 10⁻¹⁶ Ω m² along b, 22.3 at 16° from the normal to the ab plane and 26.2 at 16° from a, with a harmonic mean of 22.3.", "The remaining notes are on the crystal's structure and ground state.", "The crystal's relaxation began in space group C2/m with 6 atoms in the primitive cell, and didn't keep that symmetry.", "Another structure of this formula, one from Alexandria in space group P6_3/mmc, lies 24 meV per atom below the crystal.", "The starting and relaxed structures are both distorted forms of one more symmetric crystal, but about different axes of it. The given structure, and any values by direction, are those of one domain of that distortion. A mixture of domains, or warmth, could average the distortion out."]}, "run_times": {"this_property": ["r²SCAN single point with band energies, 8 runs (12 atoms, 500 k-points, spin-polarised): from 2.2 min (bands at 513 k-points) to 4.3 min (bands at 319 k-points) on 16 vCPUs (Intel Xeon), summing to 26 min.", "BoltzTraP2, band interpolation and Boltzmann transport, 3 runs (12 atoms, 16 bands): from 7 s (226 irreducible k-points) to 21 s (1,540 irreducible k-points) on 4 vCPUs (Intel Xeon), summing to 35 s.", "Together these used 7.0 vCPU-hours."]}}